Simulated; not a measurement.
{"series": "MoOF4* → MoF4* + O*, on the clean faces of conductors", "what_changes": "the face", "about": "These values are gathered from the members' own records, and the series may have further members that aren't given here. A pair of members is compared in the methods that have both. The methods disagree on it if two put it in opposite orders, each by more than any stated margin, and it's otherwise too close to tell if one is within that margin. Signs are counted likewise. A percentage is null where the mean size is within the margin. Agreement between methods doesn't show that they're right.", "quantities": [{"quantity": "the reaction's energy, in eV", "methods_and_checks": ["Plane-wave PAW DFT. rev-vdW-DF2 made the structures and vibrations, from starts that learned potentials proposed, and r²SCAN+rVV10, optB88-vdW and RPBE are single points on those structures. optB88-vdW is close kin to rev-vdW-DF2, so their agreement shows little, and RPBE has no dispersion, so it binds large fragments too weakly. A star marks what is adsorbed. Each fragment is alone in its cell on a clean face, where a film that grows is crowded and rough. Energies are electronic, with no zero-point energy unless they say so. Against 9 binding energies of H, O and small molecules on Ru, Rh and Ir, derived from measurements, the mean absolute error was 0.33 eV (29% of the mean size) in rev-vdW-DF2, 0.49 (43%) in r²SCAN+rVV10, 0.33 (29%) in optB88-vdW and 0.29 (25%) in RPBE. In rev-vdW-DF2, all of them were too strong. RPBE's error is mostly that of NH₃ and two alkanes, which it binds too weakly or not at all. In rev-vdW-DF2, 7 differences between them of over 0.2 eV (0.61 on average) were 25% off, and 100% had the right sign. So rev-vdW-DF2 missed our pass mark (0.2 eV and 25%, with differences under 50% off and 85% right in sign). Trends between faces are barely tested. No measured case had a halogen, a precursor or a large ligand, or was on Mo or a compound. In all 26 whole reactions that were checked against tabulated enthalpies (of metal halides, carbonyls and RuO₄), all four methods put the way from the gaseous precursor to the film too far uphill, by a mean 1.6 to 1.9 eV a molecule (47% to 57% of the mean size). Their spread doesn't show this error, and how it's shared among the steps is unknown."], "members": [{"member": "Mo(110)", "rev-vdW-DF2": -0.93, "r²SCAN+rVV10": -0.98, "optB88-vdW": -0.93, "RPBE": -0.93}, {"member": "Mo(321)", "rev-vdW-DF2": -1.05, "r²SCAN+rVV10": -1.14, "optB88-vdW": -1.05, "RPBE": -1.07}], "agreement": {"margin": 0.05, "all methods but RPBE": {"on_each_member's_sign": {"agree": 2, "disagree": 0}, "on_each_pair's_order": {"agree": 1, "disagree": 0}}, "all methods": {"on_each_member's_sign": {"agree": 2, "disagree": 0}, "on_each_pair's_order": {"agree": 1, "disagree": 0}}, "r²SCAN+rVV10 against rev-vdW-DF2": {"on_each_member's_sign": {"agree": 2, "disagree": 0}, "on_each_pair's_order": {"agree": 1, "disagree": 0}, "mean_difference": -0.07, "mean_absolute_difference_as_percent_of_the_mean_size": 7.1, "mean_absolute_difference_in_changes_between_members_as_percent_of_their_mean_size": 33.3}, "optB88-vdW against rev-vdW-DF2": {"on_each_member's_sign": {"agree": 2, "disagree": 0}, "on_each_pair's_order": {"agree": 1, "disagree": 0}, "mean_difference": 0.0, "mean_absolute_difference_as_percent_of_the_mean_size": 0.0, "mean_absolute_difference_in_changes_between_members_as_percent_of_their_mean_size": 0.0}, "RPBE against rev-vdW-DF2": {"on_each_member's_sign": {"agree": 2, "disagree": 0}, "on_each_pair's_order": {"agree": 1, "disagree": 0}, "mean_difference": -0.01, "mean_absolute_difference_as_percent_of_the_mean_size": 1.0, "mean_absolute_difference_in_changes_between_members_as_percent_of_their_mean_size": 16.7}}}, {"quantity": "the barrier, as the rise from the reactants to the highest of them, the top and the products, in eV", "methods_and_checks": ["Plane-wave PAW DFT. rev-vdW-DF2 made the structures and vibrations, from starts that learned potentials proposed, and r²SCAN+rVV10, optB88-vdW and RPBE are single points on those structures. optB88-vdW is close kin to rev-vdW-DF2, so their agreement shows little, and RPBE has no dispersion, so it binds large fragments too weakly. A star marks what is adsorbed. Each fragment is alone in its cell on a clean face, where a film that grows is crowded and rough. Energies are electronic, with no zero-point energy unless they say so. Against 15 barriers of small molecules on Ru, Rh, Ir and NiAl, derived from measurements (three are those of functionals that match molecular beams, one of them RPBE), the mean absolute error was 0.41 eV (46% of the mean size) in rev-vdW-DF2, 0.50 (55%) in r²SCAN+rVV10, 0.35 (39%) in optB88-vdW and 0.16 (18%) in RPBE. On average rev-vdW-DF2 put the 7 from the gas 0.56 eV (77%) too low, the 5 splittings on the surface 0.29 eV (31%) too low and the 3 recombinations 0.28 eV (22%) too high. In rev-vdW-DF2, 29 differences between them of over 0.2 eV (0.87 on average) were 58% off, and 86% had the right sign. So rev-vdW-DF2 missed our pass mark (0.2 eV and 25%, with differences under 50% off and 85% right in sign). RPBE met it. Trends between faces are barely tested. No measured case had a halogen, a precursor or a large ligand, or was on Mo or a silicide. In all 26 whole reactions that were checked against tabulated enthalpies (of metal halides, carbonyls and RuO₄), all four methods put the way from the gaseous precursor to the film too far uphill, by a mean 1.6 to 1.9 eV a molecule (47% to 57% of the mean size). Their spread doesn't show this error, and how it's shared among the steps is unknown."], "members": [{"member": "Mo(110)", "note": "On PET-MAD the molecule broke as it landed in 55 of 112 tries, so it probably also has a faster way to split than this one.", "rev-vdW-DF2": 0.13, "r²SCAN+rVV10": 0.12, "optB88-vdW": 0.12, "RPBE": 0.1}, {"member": "Mo(111)", "note": "Further bonds part past its top. On PET-MAD the molecule broke as it landed in 25 of 112 tries, so it probably also has a faster way to split than this one.", "rev-vdW-DF2": 0.81, "r²SCAN+rVV10": 0.87, "optB88-vdW": 0.78, "RPBE": 0.78}, {"member": "Mo(321)", "note": "On the lowest proposed path DFT found no saddle, and its start relaxed straight to the products. On PET-MAD the molecule broke as it landed in 39 of 112 tries, so it probably also has a faster way to split than this one.", "rev-vdW-DF2": 0.17, "r²SCAN+rVV10": 0.12, "optB88-vdW": 0.13, "RPBE": 0.34}], "agreement": {"margin": 0.05, "all methods but RPBE": {"on_each_member's_sign": {"agree": 3, "disagree": 0}, "on_each_pair's_order": {"agree": 2, "disagree": 0, "too_close_to_tell": 1}}, "all methods": {"on_each_member's_sign": {"agree": 3, "disagree": 0}, "on_each_pair's_order": {"agree": 2, "disagree": 0, "too_close_to_tell": 1}}, "r²SCAN+rVV10 against rev-vdW-DF2": {"on_each_member's_sign": {"agree": 3, "disagree": 0}, "on_each_pair's_order": {"agree": 2, "disagree": 0, "too_close_to_tell": 1}, "mean_difference": 0.0, "mean_absolute_difference_as_percent_of_the_mean_size": 10.8, "mean_absolute_difference_in_changes_between_members_as_percent_of_their_mean_size": 16.2}, "optB88-vdW against rev-vdW-DF2": {"on_each_member's_sign": {"agree": 3, "disagree": 0}, "on_each_pair's_order": {"agree": 2, "disagree": 0, "too_close_to_tell": 1}, "mean_difference": -0.0267, "mean_absolute_difference_as_percent_of_the_mean_size": 7.2, "mean_absolute_difference_in_changes_between_members_as_percent_of_their_mean_size": 4.4}, "RPBE against rev-vdW-DF2": {"on_each_member's_sign": {"agree": 3, "disagree": 0}, "on_each_pair's_order": {"agree": 2, "disagree": 0, "too_close_to_tell": 1}, "mean_difference": 0.0367, "mean_absolute_difference_as_percent_of_the_mean_size": 20.7, "mean_absolute_difference_in_changes_between_members_as_percent_of_their_mean_size": 29.4}}}]}